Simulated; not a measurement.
{"formula": "KAgCO3", "space_group": "Pcca", "property": "spin–orbit splittings at the band edges", "method": {"name": "r²SCAN with spin–orbit coupling", "program": "dft", "known_error": "In our tests on 11 semiconductors with no atom heavier than tellurium, r²SCAN's split-off energies were typically 5% under the measured ones (in Carrier and Wei, arXiv:cond-mat/0403409), while its gaps are usually too narrow, and its spin splittings have had only one test against measurement (Sakano et al., arXiv:1205.3005)."}, "notes": ["The bands, and so the gap, were made self-consistent with spin–orbit coupling, with no atom moved.", "The crystal has an inversion, which with time reversal keeps every level twofold, so no band's spins are split.", "Coordinates of k are in the reciprocal axes of the conventional cell.", "The remaining notes are on the crystal's structure and ground state.", "r²SCAN puts Cu's and Ag's filled d levels too high, so such a compound's gap is typically 0.8 to 1.5 eV too narrow, and can close."], "structure": {"cell": {"a": 5.687, "b": 10.29, "c": 5.882}, "sites": [["K", "4c", 0, 0.3615, 0.25], ["Ag", "4d", 0.25, 0, 0.1351], ["C", "4c", 0, 0.7453, 0.25], ["O", "4c", 0, 0.6216, 0.25], ["O", "8f", 0.1429, 0.1944, 0.6149]], "relaxed_in": "r²SCAN", "starting_structure": "a calculated one from the Materials Cloud three-dimensional crystals database, as copied in the data set Massive Atomic Diversity"}, "values": {"r²SCAN_gap_without_the_coupling_eV": 2.67, "r²SCAN_gap_with_the_coupling_eV": 2.66, "valence_top_at": "near k = (0, 0.5, 0.12)", "conduction_bottom_at": "Γ", "valence_spin_splitting_meV": 0, "valence_spin_splitting_coefficient_α_eV_Å": 0, "conduction_spin_splitting_meV": 0, "conduction_spin_splitting_coefficient_α_eV_Å": 0}, "ground_state": {"method": "r²SCAN", "program": "dft", "energy_above_hull_meV_per_atom": 0, "magnetic_order": "none"}, "notes_on_the_results": {"notes": ["Without the coupling, neither edge is a threefold level that lies clear of the other bands, so no split-off energy is given."]}, "run_times": {"this_property": ["r²SCAN+SOC single point with band energies (24 atoms, 36 k-points, with a search for the band edges over many further k-points): 28 s on 16 vCPUs (AMD EPYC)."]}}